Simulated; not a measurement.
{"formula": "SiC", "space_group": "R3m", "property": "electric field gradients and quadrupole couplings", "method": {"name": "r²SCAN", "program": "dft", "known_error": "In our tests on 74 crystals, 83 quadrupole couplings of various elements lay typically 10% from the measured ones, and within 25% four times in five, though small ones can be far off."}, "notes": ["The gradients are for atoms at rest. Vzz is the tensor's principal value of largest size. A site's number counts its element's sites in the structure's order.", "The remaining notes are on the crystal's structure and ground state.", "A crystal with this formula and space group has been made, but this one began from another, predicted structure, and needn't have the same arrangement of atoms.", "The gap in r²SCAN is typically 20 to 30% too narrow, by our tests."], "values": {"sites": {"Si1": {"Vzz_1e21_V_per_m2": 0.22, "asymmetry": 0.0}, "Si2": {"Vzz_1e21_V_per_m2": 0.33, "asymmetry": 0.0}, "Si3": {"Vzz_1e21_V_per_m2": 0.33, "asymmetry": 0.0}, "Si4": {"Vzz_1e21_V_per_m2": 0.29, "asymmetry": 0.0}, "Si5": {"Vzz_1e21_V_per_m2": -0.044, "asymmetry": 0.0}, "Si6": {"Vzz_1e21_V_per_m2": -0.036, "asymmetry": 0.0}, "Si7": {"Vzz_1e21_V_per_m2": -0.03, "asymmetry": 0.0}, "Si8": {"Vzz_1e21_V_per_m2": 0.22, "asymmetry": 0.0}, "Si9": {"Vzz_1e21_V_per_m2": 0.34, "asymmetry": 0.0}, "Si10": {"Vzz_1e21_V_per_m2": 0.3, "asymmetry": 0.0}, "Si11": {"Vzz_1e21_V_per_m2": -0.037, "asymmetry": 0.0}, "Si12": {"Vzz_1e21_V_per_m2": 0.22, "asymmetry": 0.0}, "Si13": {"Vzz_1e21_V_per_m2": 0.33, "asymmetry": 0.0}, "Si14": {"Vzz_1e21_V_per_m2": 0.29, "asymmetry": 0.0}, "Si15": {"Vzz_1e21_V_per_m2": 0.22, "asymmetry": 0.0}, "Si16": {"Vzz_1e21_V_per_m2": 0.33, "asymmetry": 0.0}, "Si17": {"Vzz_1e21_V_per_m2": 0.3, "asymmetry": 0.0}, "Si18": {"Vzz_1e21_V_per_m2": -0.034, "asymmetry": 0.0}, "Si19": {"Vzz_1e21_V_per_m2": -0.029, "asymmetry": 0.0}, "Si20": {"Vzz_1e21_V_per_m2": -0.042, "asymmetry": 0.0}, "Si21": {"Vzz_1e21_V_per_m2": -0.036, "asymmetry": 0.0}, "Si22": {"Vzz_1e21_V_per_m2": 0.22, "asymmetry": 0.0}, "Si23": {"Vzz_1e21_V_per_m2": 0.3, "asymmetry": 0.0}, "Si24": {"Vzz_1e21_V_per_m2": -0.036, "asymmetry": 0.0}, "Si25": {"Vzz_1e21_V_per_m2": -0.026, "asymmetry": 0.0}, "C1": {"Vzz_1e21_V_per_m2": 0.044, "asymmetry": 0.0, "Vzz_axis": "along c (towards a neighbouring Si)"}, "C2": {"Vzz_1e21_V_per_m2": 0.047, "asymmetry": 0.0, "Vzz_axis": "along c (towards a neighbouring Si)"}, "C3": {"Vzz_1e21_V_per_m2": 0.046, "asymmetry": 0.0, "Vzz_axis": "along c (towards a neighbouring Si)"}, "C4": {"Vzz_1e21_V_per_m2": 0.009, "asymmetry": 0.0, "Vzz_axis": "along c (towards a neighbouring Si)"}, "C5": {"Vzz_1e21_V_per_m2": 0.197, "asymmetry": 0.0, "Vzz_axis": "along c (towards a neighbouring Si)"}, "C6": {"Vzz_1e21_V_per_m2": 0.198, "asymmetry": 0.0, "Vzz_axis": "along c (towards a neighbouring Si)"}, "C7": {"Vzz_1e21_V_per_m2": 0.2, "asymmetry": 0.0, "Vzz_axis": "along c (towards a neighbouring Si)"}, "C8": {"Vzz_1e21_V_per_m2": 0.045, "asymmetry": 0.0, "Vzz_axis": "along c (towards a neighbouring Si)"}, "C9": {"Vzz_1e21_V_per_m2": 0.052, "asymmetry": 0.0, "Vzz_axis": "along c (towards a neighbouring Si)"}, "C10": {"Vzz_1e21_V_per_m2": 0.016, "asymmetry": 0.0, "Vzz_axis": "along c (towards a neighbouring Si)"}, "C11": {"Vzz_1e21_V_per_m2": 0.2, "asymmetry": 0.0, "Vzz_axis": "along c (towards a neighbouring Si)"}, "C12": {"Vzz_1e21_V_per_m2": 0.037, "asymmetry": 0.0, "Vzz_axis": "along c (towards a neighbouring Si)"}, "C13": {"Vzz_1e21_V_per_m2": 0.045, "asymmetry": 0.0, "Vzz_axis": "along c (towards a neighbouring Si)"}, "C14": {"Vzz_1e21_V_per_m2": 0.008, "asymmetry": 0.0, "Vzz_axis": "along c (towards a neighbouring Si)"}, "C15": {"Vzz_1e21_V_per_m2": 0.041, "asymmetry": 0.0, "Vzz_axis": "along c (towards a neighbouring Si)"}, "C16": {"Vzz_1e21_V_per_m2": 0.049, "asymmetry": 0.0, "Vzz_axis": "along c (towards a neighbouring Si)"}, "C17": {"Vzz_1e21_V_per_m2": 0.016, "asymmetry": 0.0, "Vzz_axis": "along c (towards a neighbouring Si)"}, "C18": {"Vzz_1e21_V_per_m2": 0.2, "asymmetry": 0.0, "Vzz_axis": "along c (towards a neighbouring Si)"}, "C19": {"Vzz_1e21_V_per_m2": 0.2, "asymmetry": 0.0, "Vzz_axis": "along c (towards a neighbouring Si)"}, "C20": {"Vzz_1e21_V_per_m2": 0.199, "asymmetry": 0.0, "Vzz_axis": "along c (towards a neighbouring Si)"}, "C21": {"Vzz_1e21_V_per_m2": 0.198, "asymmetry": 0.0, "Vzz_axis": "along c (towards a neighbouring Si)"}, "C22": {"Vzz_1e21_V_per_m2": 0.039, "asymmetry": 0.0, "Vzz_axis": "along c (towards a neighbouring Si)"}, "C23": {"Vzz_1e21_V_per_m2": 0.013, "asymmetry": 0.0, "Vzz_axis": "along c (towards a neighbouring Si)"}, "C24": {"Vzz_1e21_V_per_m2": 0.2, "asymmetry": 0.0, "Vzz_axis": "along c (towards a neighbouring Si)"}, "C25": {"Vzz_1e21_V_per_m2": 0.2, "asymmetry": 0.0, "Vzz_axis": "along c (towards a neighbouring Si)"}}}, "structure": {"cell": {"a": 3.078, "c": 188.875}, "sites": [["Si", "3a", 0, 0, 0], ["Si", "3a", 0, 0, 0.0267], ["Si", "3a", 0, 0, 0.0534], ["Si", "3a", 0, 0, 0.08], ["Si", "3a", 0, 0, 0.1333], ["Si", "3a", 0, 0, 0.1733], ["Si", "3a", 0, 0, 0.2133], ["Si", "3a", 0, 0, 0.2666], ["Si", "3a", 0, 0, 0.2933], ["Si", "3a", 0, 0, 0.32], ["Si", "3a", 0, 0, 0.3734], ["Si", "3a", 0, 0, 0.4267], ["Si", "3a", 0, 0, 0.4533], ["Si", "3a", 0, 0, 0.48], ["Si", "3a", 0, 0, 0.5333], ["Si", "3a", 0, 0, 0.56], ["Si", "3a", 0, 0, 0.5867], ["Si", "3a", 0, 0, 0.64], ["Si", "3a", 0, 0, 0.68], ["Si", "3a", 0, 0, 0.7334], ["Si", "3a", 0, 0, 0.7733], ["Si", "3a", 0, 0, 0.8267], ["Si", "3a", 0, 0, 0.8533], ["Si", "3a", 0, 0, 0.9067], ["Si", "3a", 0, 0, 0.9467], ["C", "3a", 0, 0, 0.01], ["C", "3a", 0, 0, 0.0367], ["C", "3a", 0, 0, 0.0633], ["C", "3a", 0, 0, 0.09], ["C", "3a", 0, 0, 0.1434], ["C", "3a", 0, 0, 0.1834], ["C", "3a", 0, 0, 0.2233], ["C", "3a", 0, 0, 0.2766], ["C", "3a", 0, 0, 0.3033], ["C", "3a", 0, 0, 0.33], ["C", "3a", 0, 0, 0.3834], ["C", "3a", 0, 0, 0.4367], ["C", "3a", 0, 0, 0.4633], ["C", "3a", 0, 0, 0.49], ["C", "3a", 0, 0, 0.5433], ["C", "3a", 0, 0, 0.57], ["C", "3a", 0, 0, 0.5967], ["C", "3a", 0, 0, 0.65], ["C", "3a", 0, 0, 0.69], ["C", "3a", 0, 0, 0.7434], ["C", "3a", 0, 0, 0.7834], ["C", "3a", 0, 0, 0.8367], ["C", "3a", 0, 0, 0.8633], ["C", "3a", 0, 0, 0.9167], ["C", "3a", 0, 0, 0.9567]], "relaxed_in": "r²SCAN", "starting_structure": "a calculated one from the Materials Project"}, "ground_state": {"method": "r²SCAN", "program": "dft", "energy_above_hull_meV_per_atom": 0, "magnetic_order": "none"}, "notes_on_the_results": {"notes": ["By Löwdin's projections, C18's p orbital along the axis of Vzz holds 1.27 electrons, and the two across it 1.29 each on average; C19's p orbital along the axis of Vzz holds 1.27 electrons, and the two across it 1.29 each on average; C25's p orbital along the axis of Vzz holds 1.27 electrons, and the two across it 1.29 each on average. These counts move charge from anions to cations, so they compare only between sites with like neighbours, and to about 0.03 electron. In our tests an imbalance of under 0.2 electron followed the gradient poorly."]}, "run_times": {"this_property": ["r²SCAN single point with electric field gradients (50 atoms, 169 k-points): 51 s on 16 vCPUs (Intel Xeon).", "r²SCAN single point (50 atoms, 169 k-points): 1.9 min on 16 vCPUs (Intel Xeon).", "Together these used 44 vCPU-minutes."]}}